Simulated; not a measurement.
{"formula": "LiCrAmF6", "space_group": "P2_1/c", "property": "magnetic ground state among collinear orders", "method": {"name": "r²SCAN+U (U = 1 eV on Cr)", "program": "dft", "known_error": "On oxides and halides with a U in our tests, it told rightly whether a magnet has a net moment or is an antiferromagnet in 158 of 184, missed measured ordered moments by 0.3 μB on average, and gave an order to 10 of 11 that really have none."}, "notes": ["The moments are spins alone, and a site's is that within a sphere whose radius is about 0.4 of its atom's shortest bond.", "The values with spin–orbit coupling rest on a further run, with no atom moved and the spins started along c. All the others leave it out.", "Nearly all the compounds of Am from which the hull is built are copies of like elements' compounds, so a missing competing phase is likelier than usual.", "A partly filled 5f shell has several states in r²SCAN, and a calculation can end in one that is up to 0.1 eV per atom above the lowest, with another gap and another ranking of the magnetic orders. An order of the 5f electrons can distort a crystal far more here than it really does: in our tests it strained a cubic one by 3.5%. In our tests against measurement, r²SCAN bound trivalent americium too weakly, by about 0.8 eV for each Am atom, and tetravalent by 0.4. So it can make americium divalent where it really isn't.", "The moments on americium are the spins alone, without the orbital moment. In trivalent americium, the usual kind, the orbital moment cancels the spin, so americium may really have no moment.", "r²SCAN puts the filled 5f levels of americium too high and the empty ones too low, so the real gap may be much wider than r²SCAN's, as it was by 1.5 to 2 eV in our tests of three dioxides.", "With spin–orbit coupling a gap in r²SCAN+U is usually too narrow, so it needn't be nearer the real one than the gap without."], "caution": "Some of these results are doubtful; see the notes after them.", "values": {"magnetic_order": "ferromagnetic", "kind_of_order_is_decided_in_this_method": true, "net_moment_μB_per_formula_unit": 10.0, "magnetisation_T": 0.99, "site_moments_μB": {"Cr": 2.74, "Am": 5.91}, "with_spin_orbit": {"sizes_of_spin_moments_μB": {"Cr": 2.78, "Am": 5.7}, "net_spin_moment_μB_per_formula_unit": 9.86}, "without_it_on_the_same_k_points": {"sizes_of_spin_moments_μB": {"Cr": 2.74, "Am": 5.91}, "net_spin_moment_μB_per_formula_unit": 10.0}, "list_of_orders_from_another_structure_or_filling": [{"order": "parallel spins", "energy_meV_per_magnetic_atom": 0}, {"order": "spins opposed in 1/3 of the Am–Cr pairs at 3.98 Å and 2/3 of the Cr–Cr pairs at 6.04 Å", "energy_meV_per_magnetic_atom": 15.2}, {"order": "spins opposed in 1/3 of the Am–Cr pairs at 3.98 Å and 1/3 of the Cr–Cr pairs at 6.04 Å", "energy_meV_per_magnetic_atom": 15.3}, {"order": "Am opposed to Cr (spins opposed in all of the Am–Cr pairs at 3.98 Å and none of the Cr–Cr pairs at 6.04 Å)", "energy_meV_per_magnetic_atom": 81}]}, "structure": {"cell": {"a": 5.35, "b": 8.667, "c": 10.17, "beta": 93.09}, "sites": [["Li", "4e", 0.2037, 0.0803, 0.2603], ["Cr", "4e", 0.2931, 0.0827, 0.7406], ["Am", "4e", 0.2529, 0.7003, 0.5017], ["F", "4e", 0.0281, 0.0454, 0.8649], ["F", "4e", 0.0939, 0.2366, 0.6375], ["F", "4e", 0.1314, 0.5892, 0.1463], ["F", "4e", 0.3949, 0.2406, 0.3493], ["F", "4e", 0.4059, 0.5958, 0.86], ["F", "4e", 0.4735, 0.0402, 0.1318]], "relaxed_in": "r²SCAN+U (U = 1 eV on Cr)", "starting_structure": "a guess, made by putting other elements into another crystal's structure, with its cell estimated from like compounds, by learned potentials and a fit to DFT's volumes"}, "ground_state": {"method": "r²SCAN+U", "program": "dft", "energy_above_hull_meV_per_atom": 53}, "notes_on_the_results": {"notes": ["By their coarse meshes of k-points, the list's energies can be several meV off.", "The runs in the list of orders had another structure, spin state or filling of the orbitals than the ground state, so their energies don't measure the coupling of its spins.", "The crystal's relaxation began in space group P-31c with 18 atoms in the primitive cell, and didn't keep that symmetry.", "The lowest calculated mixture of competing phases rests on the fitted energy of Cr, with which that metal's compounds are usually off by 0.1 eV for each of its atoms, and seldom by over 0.3. Alloys and other metal-rich compounds of Cr are left out in r²SCAN+U, and one of them might lower the mixture.", "The pairs that F bridges at over 140° are Am–F–Cr at 4.17 Å (150°).", "This is the lowest state found from eight collinear starts. The list's distances and energies, per Cr or Am atom, are from rougher runs with fewer k-points, on the structure to which parallel spins first relaxed. With the two compared states relaxed and with the full k-points, the best other state (spins opposed in 1/3 of the Am–Cr pairs at 3.98 Å and 1/3 of Cr–Cr at 6.04 Å) lies 5.0 meV per Cr or Am atom higher. The best other state turns over less often than the simplest orders do, as with two layers up and two down, or unevenly, as with one spin in four. Against parallel spins, the lowest of the simplest lies at +22 meV per Cr or Am atom in the rougher runs. The list leaves out further states, from +22 up.", "Parallel spins gain 48 meV per Cr or Am atom by a distortion that changes the crystal's symmetry, to which an opposed order led, and the comparison allows for that. Much of that gain may come from another filling of the f orbitals, and not from the atoms' moves.", "The electrons with a U may settle in several states, and this is the lowest that a search found in this cell. The orbitals with a U have less symmetry than the starting structure, and the atoms were free to follow."]}}